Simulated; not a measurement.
{"formula": "KNdGeS4", "space_group": "P2_1", "property": "surface energy and band edges", "of": {"face": "(0 1 1)", "terminations": ["half a plane of K, with S at 1.53 Å beneath it as cut", "half a plane of K, with S at 0.14 Å beneath it as cut"]}, "method": {"name": "r²SCAN+rVV10 on a slab", "program": "our DFT code"}, "notes": ["The cut leaves half of one plane on each side, and a face that ends in a whole plane can have very different values.", "The cut breaks 10.1 K–S (3.19 to 3.63 Å) and 4.3 Nd–S (2.89 to 3.05 Å) bonds per nm², for the two new faces together.", "The slab's two sides differ, so its energy and stress are their means, and any pair of numbers is in the order of the terminations.", "The slab is bare and stoichiometric. A learned potential (PET-OMat) chose its cut.", "The remaining notes are on the crystal's structure and ground state.", "Nd is calculated as trivalent, with its 4f electrons held in the core, so their moment and levels are left out. Its PAW file is pslibrary's, regenerated with an added f projector that was set by agreement with VASP.", "The gap in r²SCAN+rVV10 is usually too narrow, but the 4f levels that are left out, above all Pr's and Tb's, can really lie inside a wide gap, and make the real one narrower still."], "caution": "Some of these results are doubtful; see the notes after them.", "values": {"mean_surface_energy_J_per_m2": null, "ionisation_energy_eV": null, "electron_affinity_eV": null}, "structure": {"cell": {"a": 6.591, "b": 6.696, "c": 8.566, "beta": 107.71}, "sites": [["K", "2a", 0.2331, 0, 0.4353], ["Nd", "2a", 0.2706, 0.0131, 0.9467], ["Ge", "2a", 0.2804, 0.4831, 0.1843], ["S", "2a", 0.0823, 0.4804, 0.3467], ["S", "2a", 0.0818, 0.4322, 0.9273], ["S", "2a", 0.4767, 0.7433, 0.7693], ["S", "2a", 0.4833, 0.7525, 0.2157]], "relaxed_in": "r²SCAN+rVV10", "starting_structure": "a calculated one from the Materials Project", "slab": {"atoms": 84, "thickness_A": 15.5, "surface_cell": {"a": 10.87, "b": 13.18, "gamma": 103.9}}}, "ground_state": {"method": "r²SCAN+rVV10", "program": "our DFT code", "energy_above_hull_meV_per_atom": 0, "magnetic_order_without_4f_moments": "none"}, "notes_on_the_results": {"notes": ["As cut, the slab has an electric field inside, from a polar cut or from charge that passes between its sides, and it wasn't relaxed. Another termination of this face needn't have one. Such a field tilts a slab's levels, and makes its energy depend on its thickness. So its figures are unreliable, and none is given as a value."], "on_the_method": {"known_error": "None applies, since it gives no value."}}, "run_times": {"this_property": ["The learned potential PET-OMat, first guess at the structure, which DFT may not use (14 atoms): 7 s on 4 vCPUs (AMD EPYC).", "The learned potential PET-OMat, screening and relaxations of candidate slabs, 4 runs (at most 128 atoms): from 40 s (1 face) to 5.1 min (13 faces) on 16 vCPUs (AMD EPYC), summing to 8.6 min.", "Our DFT code, r²SCAN+rVV10 relaxation in a fixed cell, 6 runs (cell with vacuum): from 12 s (28 atoms, 9 k-points, 5 steps) to 55 s (112 atoms, 3 k-points, 5 steps) on 16 vCPUs, summing to 3.2 min.", "Our DFT code, r²SCAN+rVV10 single point, 10 runs: from 7 s (28 atoms, 20 k-points) to 88 s (84 atoms, 4 k-points, cell with vacuum) on 16 vCPUs, summing to 4.8 min.", "Our DFT code, r²SCAN+rVV10 single point, 6 runs: from 18 s (14 atoms, 36 k-points) to 33 s (14 atoms, 40 k-points) on 4 vCPUs (Intel Xeon), summing to 2.7 min.", "Our DFT code, r²SCAN+rVV10 single point with band energies, 3 runs (cell with vacuum): from 22 s (42 atoms, 9 k-points, bands at 14 k-points) to 1.7 min (112 atoms, 3 k-points, bands at 10 k-points) on 16 vCPUs, summing to 3.0 min.", "Our DFT code, r²SCAN+rVV10 single point with band energies (14 atoms, 24 k-points, bands at 1 k-point): 19 s on 4 vCPUs (Intel Xeon).", "Our DFT code, HSE06 single point with band energies (14 atoms, 24 k-points, bands at 4 k-points): 2.3 min on 16 vCPUs (AMD EPYC).", "Our DFT code, HSE06 single point, 2 runs (28 atoms, 4 k-points, cell with vacuum): 3.3 to 5.9 min each on 16 vCPUs (AMD EPYC).", "Our DFT code, HSE06 single point (70 atoms, 2 k-points, cell with vacuum): 73 min on 32 vCPUs (Intel Xeon).", "Together these used 47 vCPU-hours.", "These runs were for 5 cuts of its faces together."]}}